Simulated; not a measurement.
{"formula": "CrUS4", "space_group": "P2/m", "property": "band gap", "method": {"name": "HSE06, without phonons or spin–orbit coupling", "program": "dft", "known_error": "We have no test on such magnets, and in our tests on four magnetic dioxides of actinides HSE06 missed the measured gap by 0.3 eV on average."}, "notes": ["The least direct gap is taken within one spin.", "HSE06's band edges were sought on its k-mesh, at points where the ground state's bands lie at or near their edges, and where its own levels pointed to a narrower gap. So a place that symmetry doesn't fix is usually taken from those bands, and is only rough.", "HSE06 can open a false gap in a magnetic chalcogenide, pnictide or intermetallic compound of V, Cr, Fe, Co or Ni that is really a metal, or make a real gap far too wide: in one of our tests three times the measured one.", "Spin–orbit coupling, which is left out, splits a partly filled f shell, and may change this gap markedly.", "Coordinates of k are in the reciprocal axes of the conventional cell.", "The remaining notes are on the crystal's structure and ground state.", "A partly filled 5f shell has several states in r²SCAN, and a calculation can end in one that is up to 0.1 eV per atom above the lowest, with another gap and another ranking of the magnetic orders.", "The ground state's moments on uranium are the spins alone, without the orbital moments that spin–orbit coupling brings. The real moments on uranium, and their order, may be quite different, or they may vanish.", "r²SCAN puts the filled 5f levels of uranium too high and the empty ones too low, so the real gap may be much wider than r²SCAN's.", "r²SCAN+rVV10 can choose the wrong magnetic order, or give one to a crystal that really has none."], "caution": "Some of these results are doubtful; see the notes after them.", "structure": {"cell": {"a": 6.159, "b": 3.766, "c": 5.809, "beta": 89.54}, "sites": [["Cr", "1a", 0, 0, 0], ["U", "1e", 0.5, 0.5, 0], ["S", "2m", 0.3113, 0, 0.2484], ["S", "2n", 0.1452, 0.5, 0.7703]], "relaxed_in": "r²SCAN+rVV10", "starting_structure": "a calculated one from the Alexandria database"}, "values": {"band_gap_eV": 1.62, "gap_type": "indirect", "valence_top_at": "zone-boundary point k = (0.5, 0, 0)", "conduction_bottom_at": "near k = (0, 0.4, 0)", "least_direct_gap_eV": 1.86, "least_direct_gap_at": "zone-boundary point k = (0.5, 0, 0)", "band_gap_with_spin_orbit_eV": null}, "ground_state": {"method": "r²SCAN+rVV10", "program": "dft", "energy_above_hull_meV_per_atom": 75, "band_gap_eV": 0.75, "band_gap_with_spin_orbit_eV": 0.54, "magnetic_order": "ferromagnetic", "kind_of_order_is_decided_in_this_method": false}, "notes_on_the_results": {"notes": ["Both edges belong to the majority spin.", "HSE06's state is the lower of two that were found with the d or f orbitals filled differently, by 91 meV per atom.", "HSE06 with spin–orbit coupling isn't set up here for magnets. The change that the coupling makes in r²SCAN+rVV10 would leave a gap of 1.41 eV, but what it does to this partly filled shell there needn't hold in HSE06.", "The remaining notes are on the crystal's structure and ground state.", "The magnetic order is undecided, since the lowest states are too close to rank with confidence."]}, "run_times": {"this_property": ["HSE06 single point with band energies, 2 runs (6 atoms, 54 k-points, bands at 8 k-points, spin-polarised): 2.6 to 3.0 min each on 16 vCPUs (Intel Xeon).", "PBEsol+U single point, 6 runs (6 atoms, 24 k-points, spin-polarised): 8 to 18 s each on 4 vCPUs (Intel Xeon), summing to 79 s.", "PBEsol+U search for the lowest filling of the orbitals (6 atoms, 24 k-points, spin-polarised, light settings): 17 s on 4 vCPUs (Intel Xeon).", "Together these used 96 vCPU-minutes."]}}